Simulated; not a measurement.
{"formula": "Sr4CrTa3O12", "space_group": "Im-3m", "property": "band gap", "method": {"name": "HSE06, without phonons or spin–orbit coupling", "program": "dft", "known_error": "In our tests HSE06 and r²SCAN disagreed on which magnets are half-metals, as on Co₂MnSi and Co₂FeSi, and we have no test of one spin's gap against measurement."}, "notes": ["HSE06 exaggerates a metal's splitting of the spins, and can make a half-metal of one that really has no such gap, or no moments.", "The calculation keeps the crystal's symmetry, so it could miss a gap that needs orbitals or charges to order, or atoms to pair.", "Spin–orbit coupling, which is left out, can open a gap in a partly filled 4d or 5d shell.", "An atomic sphere holds only a third to three quarters of a 4d or 5d ion's spin.", "The remaining notes are on the crystal's structure and ground state.", "r²SCAN+U can choose the wrong magnetic order, or give one to a crystal that really has none."], "caution": "Some of these results are doubtful; see the notes after them.", "values": {"band_gap_eV": 0.0, "gap_of_one_spin_eV": 4.36, "sizes_of_the_largest_moments_within_atomic_spheres_μB": {"Cr": 2.33, "Ta": 0.23}}, "structure": {"cell": {"a": 7.989}, "sites": [["Sr", "8c", 0.25, 0.25, 0.25], ["Cr", "2a", 0, 0, 0], ["Ta", "6b", 0, 0.5, 0.5], ["O", "12d", 0.25, 0, 0.5], ["O", "12e", 0.2504, 0, 0]], "relaxed_in": "r²SCAN+U (U = 1 eV on Cr)", "starting_structure": "a calculated one from the Alexandria database"}, "ground_state": {"method": "r²SCAN+U", "program": "dft", "energy_above_hull_meV_per_atom": 79, "band_gap_eV": 0.0, "band_gap_with_spin_orbit_eV": 0.0, "magnetic_order": "ferromagnetic"}, "notes_on_the_results": {"notes": ["Those differ slightly, which adds to the error of any difference between the runs, and can by itself fail a check.", "It is a half-metal in HSE06: the majority spin has a gap of 4.36 eV, with the Fermi level about 4.2 eV above the gap's lower edge.", "In r²SCAN+U it is a half-metal too.", "The remaining notes are on the crystal's structure and ground state.", "The lowest calculated mixture of competing phases rests on the fitted energy of Cr, with which that metal's compounds are usually off by 0.1 eV for each of its atoms, and seldom by over 0.3. Alloys and other metal-rich compounds of Cr are left out in r²SCAN+U, and one of them might lower the mixture.", "The ground state's Fermi level lies about 1.1 eV above a gap of about 1.9 eV, with 2 electrons between them for every 20 atoms.", "The crystal comes out as a metal with its U, which suits insulators: a U favours moments, and an order of charges or orbitals that would open a gap can be missed."]}, "run_times": {"this_property": ["HSE06 single point with band energies, 2 runs (20 atoms, 4×4×4 k-mesh, bands at 3 k-points, spin-polarised): 1.9 to 4.2 min each on 16 vCPUs (Intel Xeon).", "PBEsol+U single point (20 atoms, 3×3×3 k-mesh, spin-polarised): 23 s on 4 vCPUs (Intel Xeon).", "PBEsol+U search for the lowest filling of the orbitals (20 atoms, 3×3×3 k-mesh, spin-polarised, light settings): 3.3 min on 4 vCPUs (Intel Xeon).", "PBEsol+U single point (20 atoms, 3×3×3 k-mesh, spin-polarised): 16 s on 4 vCPUs (Intel Xeon).", "Together these used 1.9 vCPU-hours."]}}